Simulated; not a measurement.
{"formula": "Cu2GeSe3", "space_group": "Cc", "property": "piezoelectric response", "method": {"name": "r²SCAN, from the Berry phases and stresses of strained cells, the Born charges and the vibrations at Γ, at 0 K", "program": "dft", "known_error": "In our tests of r²SCAN on three crystals like wurtzite, d₃₃ was 2 to 20% from the measured one, and a soft crystal's coefficients, or those whose electrons' and atoms' parts largely cancel, can be much further off."}, "notes": ["The coefficients are the independent ones of one domain, in Voigt's notation, with x along a and y in the plane of a and b. e is for a held strain, and d for a free crystal.", "The remaining notes are on the crystal's structure and ground state.", "r²SCAN puts Cu's and Ag's filled d levels too high, so such a compound's gap is typically 0.6 to 1.1 eV too narrow, and can close."], "caution": "Some of these results are doubtful; see the notes after them.", "structure": {"cell": {"a": 6.784, "b": 11.822, "c": 6.826, "beta": 109.16}, "sites": [["Cu", "4a", 0, 0.0842, 0], ["Cu", "4a", 0.0117, 0.2521, 0.5025], ["Ge", "4a", 0.0228, 0.4129, 0.0196], ["Se", "4a", 0.3798, 0.0847, 0.1314], ["Se", "4a", 0.3851, 0.2498, 0.6321], ["Se", "4a", 0.3931, 0.4151, 0.1281]], "relaxed_in": "r²SCAN", "starting_structure": "a measured one from the Crystallography Open Database"}, "values": {"largest_longitudinal_e_C_per_m2": null, "largest_longitudinal_d_pC_per_N": null, "largest_shear_d_pC_per_N": null, "size_of_hydrostatic_d_pC_per_N": null, "largest_longitudinal_g_mV_m_per_N": null, "largest_thickness_coupling_k2_percent": null, "largest_shear_thickness_coupling_k2_percent": null, "largest_clamped_film_e31f_C_per_m2": null, "largest_harvesting_figure_GPa": null, "e_C_per_m2": null, "d_pC_per_N": null}, "ground_state": {"method": "r²SCAN", "program": "dft", "energy_above_hull_meV_per_atom": 12, "magnetic_order": "none"}, "notes_on_the_results": {"notes": ["The numbers that follow are only as calculated, and are too unsure to count as results. In r²SCAN the gap is only 0.07 eV, which is too small for us to rely on the response to a field.", "Piezoelectric stress coefficients, with x along a and y in the plane of a and b: e₁₁ = 0.08, e₁₂ = 0.09, e₁₃ = −0.10, e₁₅ = −0.09, e₂₄ = −0.12, e₂₆ = 0.07, e₃₁ = 0.07, e₃₂ = 0.02, e₃₃ = 0.22 and e₃₅ = −0.02 C/m².", "Elastic constants, with the atoms free and no field: C₁₁ = 118, C₁₂ = 46.5, C₁₃ = 40.1, C₂₂ = 119, C₂₃ = 41.5, C₃₃ = 117, C₄₄ = 24.2, C₅₅ = 25.0, C₆₆ = 34.2, C₁₅ = 10.8, C₂₅ = −10.6, C₃₅ = 0.5 and C₄₆ = −9.5 GPa.", "The longitudinal e is largest in size along (x, y, z) = (−0.15, 0.00, 0.99), at +0.23 C/m². Of that, +0.82 comes from the electrons with the atoms held, and −0.59 from the atoms' shifts.", "A plate's most nearly longitudinal thickness vibration has a coupling k² of up to 0.2%, with the plate's normal along (x, y, z) = (−0.20, 0.00, 0.98). Along it, the static permittivity with the cell held is 30.3, and the stiffness against stretching is 115 GPa. A shear thickness vibration's k² is up to 0.3%, with the normal along (x, y, z) = (0.98, 0.00, 0.18). Its motion is along (x, y, z) = (−0.22, 0.00, 0.97), with an e of 0.12 C/m² in size and a stiffness at zero field of 23.1 GPa. The static permittivity along that normal is 21.4.", "In a film that its substrate holds in the plane, the transverse coefficient e₃₁,f, which is the charge on its faces for a stretch in the plane, is up to 0.23 C/m² in size, with the film's normal along (x, y, z) = (−0.95, 0.00, 0.32). With that normal, e₃₁,f is +0.23 C/m² for a stretch along (x, y, z) = (0.32, 0.00, 0.95), against −0.03 for one across that. Of the +0.23, +0.65 comes from the electrons with the atoms held, and −0.42 from the atoms' shifts. The harvesting figure e₃₁,f²/ε is up to 0.2 GPa, with the normal along (x, y, z) = (−0.96, 0.00, 0.30), where the film's relative permittivity is 23.4.", "In size, the largest longitudinal d is 2.3 pC/N, along (x, y, z) = (−0.19, 0.00, 0.98). The largest voltage coefficient g of a plate with electrodes on its faces, which is d over the free crystal's permittivity, both along its normal, is 9.3 mV m/N, along (x, y, z) = (−0.97, 0.00, 0.23). The largest shear coefficient of any cut is 4.9 pC/N in size, with the field along (x, y, z) = (0.98, 0.00, 0.22), and the shear in a plane that contains the field. The hydrostatic coefficient, which is the polarisation that an equal pressure on all sides gives, is 1.6 pC/N in size.", "The electrons' and the atoms' parts largely cancel, so e and the figures that follow from it are rough."]}, "run_times": {"this_property": ["r²SCAN DFPT Γ-point phonons, permittivity and Born charges with their ground state (12 atoms, 180 k-points, 1,694-point k-mesh for the density and further k-points of its own for the field's response): 20 s on one H100 GPU.", "r²SCAN single point with Berry-phase polarisation, 9 runs (12 atoms, 7×7×7 k-mesh): 1.7 to 3.2 min each on 16 vCPUs (AMD EPYC), summing to 22 min.", "Together these used 5.9 vCPU-hours and 20 s of an H100."]}}